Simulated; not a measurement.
{"formula": "CuS", "space_group": "P6_3/mmc", "property": "a calculation that gave no result", "of": "the paramagnet's gap, local moments and mass enhancement, from its d electrons' repulsion", "method": {"name": "DFT+DMFT, starting from the crystal as relaxed in r²SCAN", "program": "Quantum ESPRESSO 7.5", "settings": {"double_counting": "fixed", "kelvin": 600, "anion_u": true}, "in_general": "Dynamical mean-field theory solves open d shells' density–density repulsion by quantum Monte Carlo, without magnetic order, spin–orbit coupling or correlations between atoms. It starts from DFT, with a fixed U lowering anions' p levels. U is from linear response (±0.5 eV), and J 70% of the atom's. Gaps are mostly within 1 eV of measurement (Fe₂O₃'s is nearly doubled), γ within about threefold. Some Mott insulators stay metallic. Its bands are r²SCAN's, or PBEsol's if that loop fails, lets a d count run away or loses a high spin. In our tests its gaps on r²SCAN's and PBEsol's bands differed by up to about 0.8 eV, either way. On r²SCAN's its γ was lower in 9 of 10 metals, typically by 15%, and so further below measurement in 8. On r²SCAN's bands over a third of the high-spin oxides of Mn, Fe and Co didn't settle, and so got no values. On PBEsol's, the fluoride MnF₂'s gap is 2 to 4 eV too narrow. Quantum ESPRESSO gives the bands and U. TRIQS gives the orbitals and lattice sums, and w2dynamics the Monte Carlo, which TRIQS repeats. Our own scripts run the loop, fit the self-energy, and derive gaps, masses and γ."}, "notes": ["Its times may leave out other runs that it had begun."], "structure": {"cell": {"a": 3.771, "c": 16.34}, "sites": [["Cu", "2c", "1/3", "2/3", 0.25], ["Cu", "4f", "1/3", "2/3", 0.6071], ["S", "2d", "1/3", "2/3", 0.75], ["S", "4e", 0, 0, 0.0643]], "relaxed_in": "r²SCAN", "starting_structure": "a measured one from the Crystallography Open Database"}, "notes_on_the_results": {"notes": ["In PBEsol without spin, the d shells of Cu1 and Cu2 have under 0.15 states in the nearest 1.5 eV of the filled bands or of the empty ones. That is this method's cut-off, so it finds no open shell to correlate."]}, "run_times": {"this_calculation": ["Quantum ESPRESSO, PBEsol ground state with its orbital projections (12 atoms): 15 s on 16 vCPUs (AMD EPYC)."]}}